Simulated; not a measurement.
{"formula": "Ca3Au2Bi2", "space_group": "Cmmm", "property": "orbital make-up of the electronic states", "method": {"name": "r²SCAN+rVV10, with Löwdin's projections of the states", "program": "our DFT code", "known_error": "In our tests on 61 crystals, our DFT code and VASP agreed within 0.05 eV on a centre and 1 point on a share nine times in ten, but another choice of orbitals often changes a share by 10 to 60% of itself, and typically moves a centre by 0.1 eV, or by 0.3 for an early metal's d and 0.7 for a metal's p."}, "notes": ["Our DFT code projects the states on free atoms' orbitals, made orthogonal by Löwdin's method, and our own script averages over energy, so counts and shares are approximate.", "A shell's centre is the mean energy of the middle 80% of its filled states, over all its element's atoms, and its marks are the means around their 10% and 90% points. Its count includes its share of the bonds, so a formally empty shell has one too.", "Energies are from the Fermi level, and states are counted down to −12 eV, or −17 for Bi 6s and Bi 6p. A shell may have gaps between its marks, so its centre is a mean and needn't be a level. Weight in a distant band can pull a mark far out, and the centre too.", "Densities of states are of both spins, and are converged to about 5%, except beside narrow peaks and in dips. Those at the Fermi level are averaged over about 0.1 eV, so beside a steep edge they take in its tail.", "The rest of the states lies in shells that aren't named, such as most elements' outer s, or in no orbital, as between the atoms. Most metals' empty p shells aren't projected on, so their neighbours' counts and shares take in part of that weight.", "The empty d shell of Ca is projected on for the shares, and not for the counts.", "The d shell of Ca is wide enough to take in part of the neighbours' states, so its weight at the Fermi level can be too high.", "These states are calculated without spin–orbit coupling, which would split Au 5d and Bi 6p."], "values": {"filled_shells": {"Au 5d": {"electrons_per_atom": 9.8, "centre_eV": -4.73, "lower_mark_eV": -5.8, "upper_mark_eV": -3.5}, "Bi 6s": {"electrons_per_atom": 1.9, "centre_eV": -10.92, "lower_mark_eV": -11.6, "upper_mark_eV": -7.6}, "Bi 6p": {"electrons_per_atom": 4.3, "centre_eV": -2.36, "lower_mark_eV": -4.5, "upper_mark_eV": -0.7}}, "states_at_the_fermi_level_per_eV_per_atom": 0.3, "mean_states_per_eV_per_atom_in_ranges_from_the_fermi_level": {"−1.5 to 0 eV": 0.41, "−0.3 to 0 eV": 0.35, "0 to 0.3 eV": 0.26, "0 to 1.5 eV": 0.4}, "shares_at_the_fermi_level_percent": {"Bi 6p": 40, "Ca 3d": 28, "Au 5d": 4, "Bi 6s": 2, "the rest": 26}, "states_at_the_fermi_level_per_eV_per_atom_of_its_element": {"Ca 3d": 0.2, "Au 5d": 0.041, "Bi 6s": 0.018, "Bi 6p": 0.43}}, "structure": {"cell": {"a": 4.47, "b": 22.611, "c": 3.651}, "sites": [["Ca", "2a", 0, 0, 0], ["Ca", "4i", 0, 0.1702, 0], ["Au", "4j", 0, 0.2856, 0.5], ["Bi", "4j", 0, 0.4166, 0.5]], "relaxed_in": "r²SCAN+rVV10", "starting_structure": "a calculated one from the Alexandria database"}, "ground_state": {"method": "r²SCAN+rVV10", "program": "our DFT code", "energy_above_hull_meV_per_atom": 31, "magnetic_order": "none"}, "notes_on_the_results": {"notes": ["Within 1.5 eV of the Fermi level the density of states, per eV and atom and averaged over about 0.1 eV, is highest (0.71) at +1.45 eV. Within 1.5 eV of the Fermi level it is lowest (0.25) at +0.55 eV."]}, "run_times": {"this_property": ["Our DFT code, r²SCAN+rVV10 single point with density of states, 2 runs (7 atoms, 640 k-points, 4,050-point k-mesh for the density of states): 33 to 38 s each on 16 vCPUs (AMD EPYC).", "Of these, the runs added for the analysis of the shells (methods run: r²SCAN+rVV10) used 8.8 vCPU-minutes.", "Of these, the runs added for the analysis of the Fermi level (methods run: r²SCAN+rVV10) used 10 vCPU-minutes.", "A calculation may also rest on runs that weren't added for it."]}}